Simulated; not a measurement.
{"formula": "CdMoTeO6", "space_group": "P-42_1m", "property": "point defect", "of": {"defect": "N on O's site", "site": ["O", "4e", 0.2823, 0.7823, 0.7869]}, "method": {"name": "DD-RSH-CAM supercell at one k-point, with the atoms held where r²SCAN+rVV10 left them after a search in PBEsol, and corrected for its size", "program": "VASP 6.6.1, with our DFT code for the band gap and the permittivities, and pydefect 0.10.1 for the correction", "known_error": "Four deep acceptors' levels were 0.4 to 1.2 eV deeper than measured."}, "notes": ["Charges from +3 to −1 were calculated, in a supercell of 72 atoms whose images lie 10.5 Å apart. There, at one mean-value k-point, away from Γ, VASP relaxed 21 defect structures with PBEsol, and then, with r²SCAN+rVV10, the best at each charge that the defect held. A relaxation stops, often at its first step in the second functional, once it is predicted to gain under 4 meV more in the first or 8 meV in the second, and that gain is counted. One that runs out of steps may have up to 50 meV left. The size correction (after Kumagai and Oba) uses a static permittivity of 8 to 31 by axis. Of three sites it is on the one that is lowest at a charge of −1, by 0.29 and 0.41 eV in PBEsol. Its other charges were started only there, and on another site its levels may differ.", "The remaining notes are on the crystal's structure and ground state.", "In a wide-gap oxide of Ti, V, Nb, Ta, Mo or W, the gap in r²SCAN+rVV10 is typically 0 to 15% below the measured edge of absorption, by our tests."], "caution": "Some of these results are doubtful; see the notes after them.", "structure": {"cell": {"a": 5.261, "c": 8.991}, "sites": [["Cd", "2a", 0, 0, 0], ["Mo", "2c", 0, 0.5, 0.3155], ["Te", "2c", 0, 0.5, 0.7383], ["O", "4e", 0.1821, 0.6821, 0.4321], ["O", "4e", 0.2823, 0.7823, 0.7869], ["O", "4e", 0.306, 0.806, 0.1258]], "relaxed_in": "r²SCAN+rVV10", "starting_structure": "a measured one from the Crystallography Open Database"}, "values": {"host_band_gap_eV": 5.23, "stable_charges": [3, -1], "further_charges_may_be_stable": true, "transition_levels": [{"charges": "+3/-1", "above_valence_band_eV": 2.1, "below_conduction_band_eV": 3.13}]}, "ground_state": {"method": "r²SCAN+rVV10", "program": "our DFT code", "energy_above_hull_meV_per_atom": 9, "magnetic_order": "none"}, "notes_on_the_results": {"notes": ["VASP then ran DD-RSH-CAM on five of the defect's structures and on the perfect cell, with the atoms held. Those are the states that were stable in r²SCAN or might become so, and the hybrid hasn't tested any other charge. The valence-band top is the perfect cell's highest level, moved by r²SCAN's step from its k-point to the true top, and the gap of 5.2 eV is DD-RSH-CAM's by our DFT code. These values leave out spin–orbit coupling, which narrows the ground state's gap by 0.03 eV. DD-RSH-CAM's share of exact exchange falls from 100% at short range to 22% at long range, which is the inverse of the crystal's electronic permittivity, and is half way between at 0.3 Å. Where a band edge is made of d levels whose shell isn't full, DD-RSH-CAM's gap can be far too wide: by 1 to 3 eV in the monoxides from MnO to NiO (Liu et al., 2020, J. Phys.: Condens. Matter 32, 015502). In our tests it is 0.7 eV too wide in TiO₂, whose shell is empty, and in LiCoO₂, whose cobalt has no moment, it is 6.5 eV where HSE06 gives 4.2.", "As the Fermi level rises through the gap, the defect's charge goes from +3 to −1. (+3/−1) lies 2.10 eV above the valence-band top and 3.13 eV below the conduction-band bottom. It takes more than one electron at once (negative U), and there the charge +2 lies 0.28 eV higher, +1 lies 0.71 eV higher and 0 lies 0.11 eV higher.", "Counting from the valence-band top, the study from r²SCAN+rVV10's energies, in HSE06's gap of 4.3 eV, has (+3/0) at 1.37 eV; (0/−1) at 1.44 eV. That puts (+3/0) 2.95 eV and (0/−1) 2.88 eV below HSE06's conduction-band bottom.", "At a charge of −1, it has 1 Mo at 1.87 Å and 1 Te at 2.00 Å, where O had 1 Mo at 1.86 Å and 1 Te at 2.15 Å. At a charge of +3, with two unpaired electrons and 82% of the atoms' spin on one N and one O, it has 1 O at 1.22 Å and 1 Mo at 2.06 Å, where O had 1 Mo at 1.86 Å and 1 Te at 2.15 Å (of which 1 Te is now 2.67 Å away), and lies 0.3 Å off the site, and one O atom has moved 1.2 Å towards the defect's site.", "At a charge of +3, DD-RSH-CAM leaves a force of 1.6 eV/Å, net of any in the perfect cell, on an atom, so that state might gain up to some tenths of an eV by relaxing.", "No charge more positive than +3 was calculated, though it may reach one, so a level may be missing. Each charge's spin was chosen at a k-point that splits degenerate levels, and in PBEsol unless another came close there, so a higher one may be the true one. Only the nearest neighbours are listed, so longer bonds may be left out."]}, "run_times": {"this_property": ["Our DFT code, r²SCAN DFPT permittivity and Born charges with their ground state (18 atoms, 36 k-points, further k-points of its own for the field's response): 14 s on 16 vCPUs (Intel Xeon).", "Our DFT code, RPA@r²SCAN dielectric matrix at one q-point with its ground state (18 atoms, 4 k-points, 1,038 empty bands, 150 eV screening cutoff): 19 s on 16 vCPUs (AMD EPYC).", "Our DFT code, DD-RSH-CAM single point (18 atoms, 32 k-points): 46 s on 16 vCPUs (Intel Xeon).", "Our DFT code, DD-RSH-CAM's screened stand-in single point with band energies (18 atoms, 32 k-points, bands at 3 k-points): 86 s on 16 vCPUs (Intel Xeon).", "Our DFT code, r²SCAN single point, 2 runs (18 atoms): 18 s (36 k-points) and 24 s (150 k-points) on 4 vCPUs (AMD EPYC).", "Our DFT code, r²SCAN single point with band energies, 3 runs (18 atoms, 36 k-points): from 20 s (bands at 29 k-points) to 32 s (bands at 45 k-points) on 4 vCPUs (AMD EPYC), summing to 72 s.", "Our DFT code, HSE06 single point with band energies (18 atoms, 32 k-points, bands at 3 k-points): 69 s on 16 vCPUs (AMD EPYC).", "Our DFT code, r²SCAN single point with band energies (18 atoms, 72 k-points, bands at 4 k-points): 15 s on 4 vCPUs (AMD EPYC).", "Our DFT code, r²SCAN DFPT Γ-point phonons, permittivity and Born charges with their ground state (18 atoms, 36 k-points, further k-points of its own for the field's response): 37 s on 16 vCPUs (AMD EPYC).", "pydefect, finite-size charge corrections, 27 runs: 2 to 3 s each on 4 vCPUs, summing to 65 s.", "Its runs, timed or not, include those on the perfect crystal, and the semilocal search for the defect's structures."]}}